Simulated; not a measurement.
{"series": "recombinative desorption, as the reaction changes (crystal: GaN; face: (0001); cover of the other sites: H; site: two neighbouring top atoms; site's atoms: B and Ga)", "what_changes": "the reaction", "about": "These values are gathered from the members' own records, and the series may have further members that aren't given here. A pair of members is compared in the methods that have both. The methods disagree on it if two put it in opposite orders, each by more than any stated margin, and it's otherwise too close to tell if one is within that margin. Signs are counted likewise. A percentage is null where the mean size is within the margin. Agreement between methods doesn't show that they're right.", "quantities": [{"quantity": "the barrier from the lowest earlier minimum on the surface to the saddle, in eV", "methods_and_checks": ["Plane-wave PAW DFT on slabs in the DFT code, with no zero-point terms. A learned potential proposed the structures, r²SCAN+rVV10 converged them, and any other method is a single point on those. This sort of step missed our check against measurements. Against 6 measured barriers to the desorption of H₂ from Si, Ge and diamond, and of HCl and HBr from Ge, with zero-point terms added and the lowest of our mechanisms for each, r²SCAN+rVV10 was off by 0.33 eV on average (15% of their mean size), and too high in 4. On the same structures the error was 0.34 eV (15%) in HSE06-D3(BJ), 0.43 eV (19%) in rev-vdW-DF2, 0.49 eV (21%) in RPBE. Of 8 differences over 0.3 eV between those cases, r²SCAN+rVV10 had the right sign in 8, and was off by 0.63 eV (39%) on average. Most of the references rest on desorption peaks with an assumed prefactor, and are uncertain by about 15%. The largest misses, on diamond, are each for one mechanism. RPBE has no dispersion term, so can put a state that dispersion binds, as it does a large adsorbed molecule, far too high. The methods' agreement is therefore also counted without it."], "members": [{"member": "CH₃* + H* → CH₄(g), at two neighbouring top atoms (B–CH₃ and Ga–H), with one top atom in four uncovered", "note": "Its own record lists a doubt.", "r²SCAN+rVV10": 2.39, "HSE06-D3(BJ)": 2.47, "rev-vdW-DF2": 2.18, "RPBE": 2.22, "ωB97M-V": 2.72}, {"member": "H* + H* → H₂(g), at two neighbouring top atoms (B–H and Ga–H), with one top atom in four uncovered", "r²SCAN+rVV10": 2.12, "HSE06-D3(BJ)": 2.2, "rev-vdW-DF2": 1.83, "RPBE": 1.87, "ωB97M-V": 2.45}, {"member": "NH₂* + H* → NH₃(g), at two neighbouring top atoms (B–NH₂ and Ga–H), with one top atom in four uncovered", "note": "Its own record lists a doubt.", "r²SCAN+rVV10": 1.4, "HSE06-D3(BJ)": 1.47, "rev-vdW-DF2": 1.21, "RPBE": 1.26, "ωB97M-V": 1.69}], "agreement": {"margin": 0.03, "all methods but RPBE": {"on_each_member's_sign": {"agree": 3, "disagree": 0}, "on_each_pair's_order": {"agree": 3, "disagree": 0}}, "all methods": {"on_each_member's_sign": {"agree": 3, "disagree": 0}, "on_each_pair's_order": {"agree": 3, "disagree": 0}}, "HSE06-D3(BJ) against r²SCAN+rVV10": {"on_each_member's_sign": {"agree": 3, "disagree": 0}, "on_each_pair's_order": {"agree": 3, "disagree": 0}, "mean_difference": 0.0767, "mean_absolute_difference_as_percent_of_the_mean_size": 3.9, "mean_absolute_difference_in_changes_between_members_as_percent_of_their_mean_size": 1.0}, "rev-vdW-DF2 against r²SCAN+rVV10": {"on_each_member's_sign": {"agree": 3, "disagree": 0}, "on_each_pair's_order": {"agree": 3, "disagree": 0}, "mean_difference": -0.23, "mean_absolute_difference_as_percent_of_the_mean_size": 11.7, "mean_absolute_difference_in_changes_between_members_as_percent_of_their_mean_size": 10.1}, "ωB97M-V against r²SCAN+rVV10": {"on_each_member's_sign": {"agree": 3, "disagree": 0}, "on_each_pair's_order": {"agree": 3, "disagree": 0}, "mean_difference": 0.317, "mean_absolute_difference_as_percent_of_the_mean_size": 16.1, "mean_absolute_difference_in_changes_between_members_as_percent_of_their_mean_size": 4.0}, "RPBE against r²SCAN+rVV10": {"on_each_member's_sign": {"agree": 3, "disagree": 0}, "on_each_pair's_order": {"agree": 3, "disagree": 0}, "mean_difference": -0.187, "mean_absolute_difference_as_percent_of_the_mean_size": 9.5, "mean_absolute_difference_in_changes_between_members_as_percent_of_their_mean_size": 11.1}}}, {"quantity": "the largest rise on the whole way from the reactants to the products, any desorption included, in eV", "methods_and_checks": ["Plane-wave PAW DFT on slabs in the DFT code, with no zero-point terms. A learned potential proposed the structures, r²SCAN+rVV10 converged them, and any other method is a single point on those. This sort of step missed our check against measurements. Against 6 measured barriers to the desorption of H₂ from Si, Ge and diamond, and of HCl and HBr from Ge, with zero-point terms added and the lowest of our mechanisms for each, r²SCAN+rVV10 was off by 0.33 eV on average (15% of their mean size), and too high in 4. On the same structures the error was 0.34 eV (15%) in HSE06-D3(BJ), 0.43 eV (19%) in rev-vdW-DF2, 0.49 eV (21%) in RPBE. Of 8 differences over 0.3 eV between those cases, r²SCAN+rVV10 had the right sign in 8, and was off by 0.63 eV (39%) on average. Most of the references rest on desorption peaks with an assumed prefactor, and are uncertain by about 15%. The largest misses, on diamond, are each for one mechanism. RPBE has no dispersion term, so can put a state that dispersion binds, as it does a large adsorbed molecule, far too high. The methods' agreement is therefore also counted without it."], "members": [{"member": "CH₃* + H* → CH₄(g), at two neighbouring top atoms (B–CH₃ and Ga–H), with one top atom in four uncovered", "note": "Its own record lists a doubt.", "r²SCAN+rVV10": 2.39, "HSE06-D3(BJ)": 2.47, "rev-vdW-DF2": 2.18, "RPBE": 2.22, "ωB97M-V": 2.72}, {"member": "H* + H* → H₂(g), at two neighbouring top atoms (B–H and Ga–H), with one top atom in four uncovered", "r²SCAN+rVV10": 2.12, "HSE06-D3(BJ)": 2.2, "rev-vdW-DF2": 1.83, "RPBE": 1.87, "ωB97M-V": 2.45}, {"member": "NH₂* + H* → NH₃(g), at two neighbouring top atoms (B–NH₂ and Ga–H), with one top atom in four uncovered", "note": "Its own record lists a doubt.", "r²SCAN+rVV10": 2.27, "HSE06-D3(BJ)": 2.27, "rev-vdW-DF2": 1.86, "RPBE": 1.26, "ωB97M-V": 2.24}], "agreement": {"margin": 0.03, "all methods but RPBE": {"on_each_member's_sign": {"agree": 3, "disagree": 0}, "on_each_pair's_order": {"agree": 2, "disagree": 1}}, "all methods": {"on_each_member's_sign": {"agree": 3, "disagree": 0}, "on_each_pair's_order": {"agree": 2, "disagree": 1}}, "HSE06-D3(BJ) against r²SCAN+rVV10": {"on_each_member's_sign": {"agree": 3, "disagree": 0}, "on_each_pair's_order": {"agree": 3, "disagree": 0}, "mean_difference": 0.0533, "mean_absolute_difference_as_percent_of_the_mean_size": 2.4, "mean_absolute_difference_in_changes_between_members_as_percent_of_their_mean_size": 29.6}, "rev-vdW-DF2 against r²SCAN+rVV10": {"on_each_member's_sign": {"agree": 3, "disagree": 0}, "on_each_pair's_order": {"agree": 2, "disagree": 0, "too_close_to_tell": 1}, "mean_difference": -0.303, "mean_absolute_difference_as_percent_of_the_mean_size": 13.4, "mean_absolute_difference_in_changes_between_members_as_percent_of_their_mean_size": 74.1}, "ωB97M-V against r²SCAN+rVV10": {"on_each_member's_sign": {"agree": 3, "disagree": 0}, "on_each_pair's_order": {"agree": 2, "disagree": 1}, "mean_difference": 0.21, "mean_absolute_difference_as_percent_of_the_mean_size": 10.2, "mean_absolute_difference_in_changes_between_members_as_percent_of_their_mean_size": 133.3}, "RPBE against r²SCAN+rVV10": {"on_each_member's_sign": {"agree": 3, "disagree": 0}, "on_each_pair's_order": {"agree": 2, "disagree": 1}, "mean_difference": -0.477, "mean_absolute_difference_as_percent_of_the_mean_size": 21.1, "mean_absolute_difference_in_changes_between_members_as_percent_of_their_mean_size": 311.1}}}, {"quantity": "the reaction energy, in eV", "methods_and_checks": ["Plane-wave PAW DFT on slabs in the DFT code, with no zero-point terms. A learned potential proposed the structures, r²SCAN+rVV10 converged them, and any other method is a single point on those. This sort of step missed our check against measurements. Against 6 measured barriers to the desorption of H₂ from Si, Ge and diamond, and of HCl and HBr from Ge, with zero-point terms added and the lowest of our mechanisms for each, r²SCAN+rVV10 was off by 0.33 eV on average (15% of their mean size), and too high in 4. On the same structures the error was 0.34 eV (15%) in HSE06-D3(BJ), 0.43 eV (19%) in rev-vdW-DF2, 0.49 eV (21%) in RPBE. Of 8 differences over 0.3 eV between those cases, r²SCAN+rVV10 had the right sign in 8, and was off by 0.63 eV (39%) on average. Most of the references rest on desorption peaks with an assumed prefactor, and are uncertain by about 15%. The largest misses, on diamond, are each for one mechanism. RPBE has no dispersion term, so can put a state that dispersion binds, as it does a large adsorbed molecule, far too high. The methods' agreement is therefore also counted without it."], "members": [{"member": "CH₃* + H* → CH₄(g), at two neighbouring top atoms (B–CH₃ and Ga–H), with one top atom in four uncovered", "note": "Its own record lists a doubt.", "r²SCAN+rVV10": 1.48, "HSE06-D3(BJ)": 1.55, "rev-vdW-DF2": 1.11, "RPBE": 0.46, "ωB97M-V": 1.49}, {"member": "H* + H* → H₂(g), at two neighbouring top atoms (B–H and Ga–H), with one top atom in four uncovered", "r²SCAN+rVV10": 1.83, "HSE06-D3(BJ)": 1.91, "rev-vdW-DF2": 1.46, "RPBE": 1.23, "ωB97M-V": 1.81}, {"member": "NH₂* + H* → NH₃(g), at two neighbouring top atoms (B–NH₂ and Ga–H), with one top atom in four uncovered", "note": "Its own record lists a doubt.", "r²SCAN+rVV10": 2.27, "HSE06-D3(BJ)": 2.27, "rev-vdW-DF2": 1.86, "RPBE": 1.23, "ωB97M-V": 2.24}], "agreement": {"margin": 0.03, "all methods but RPBE": {"on_each_member's_sign": {"agree": 3, "disagree": 0}, "on_each_pair's_order": {"agree": 3, "disagree": 0}}, "all methods": {"on_each_member's_sign": {"agree": 3, "disagree": 0}, "on_each_pair's_order": {"agree": 2, "disagree": 0, "too_close_to_tell": 1}}, "HSE06-D3(BJ) against r²SCAN+rVV10": {"on_each_member's_sign": {"agree": 3, "disagree": 0}, "on_each_pair's_order": {"agree": 3, "disagree": 0}, "mean_difference": 0.05, "mean_absolute_difference_as_percent_of_the_mean_size": 2.7, "mean_absolute_difference_in_changes_between_members_as_percent_of_their_mean_size": 10.1}, "rev-vdW-DF2 against r²SCAN+rVV10": {"on_each_member's_sign": {"agree": 3, "disagree": 0}, "on_each_pair's_order": {"agree": 3, "disagree": 0}, "mean_difference": -0.383, "mean_absolute_difference_as_percent_of_the_mean_size": 20.6, "mean_absolute_difference_in_changes_between_members_as_percent_of_their_mean_size": 5.1}, "ωB97M-V against r²SCAN+rVV10": {"on_each_member's_sign": {"agree": 3, "disagree": 0}, "on_each_pair's_order": {"agree": 3, "disagree": 0}, "mean_difference": -0.0133, "mean_absolute_difference_as_percent_of_the_mean_size": 1.1, "mean_absolute_difference_in_changes_between_members_as_percent_of_their_mean_size": 5.1}, "RPBE against r²SCAN+rVV10": {"on_each_member's_sign": {"agree": 3, "disagree": 0}, "on_each_pair's_order": {"agree": 2, "disagree": 0, "too_close_to_tell": 1}, "mean_difference": -0.887, "mean_absolute_difference_as_percent_of_the_mean_size": 47.7, "mean_absolute_difference_in_changes_between_members_as_percent_of_their_mean_size": 55.7}}}]}